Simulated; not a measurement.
{"formula": "YNiSb", "space_group": "P6_3mc", "property": "Bader charges", "method": {"name": "r²SCAN, with Bader's analysis of the density", "program": "our DFT code", "known_error": "In our tests on over 100 crystals, our DFT code's and VASP's mean charges of an element differed by 0.01 e in the median, and by about 0.3 e at most, in perchlorates, where our DFT code's match a calculation with all the electrons."}, "notes": ["A Bader charge is not an oxidation state: in a salt it's usually smaller, and in an alloy it also counts how the atoms share the space.", "Our own script averages the atoms' charges, and gives any maximum of the density on a bond between two like atoms of a non-metal or metalloid to those atoms.", "Electrons between the atoms, as in an electride, count as an atom's unless the density has a maximum there.", "The values leave out spin–orbit coupling."], "values": {"mean_charges_e": {"Y": 1.63, "Ni": -0.63, "Sb": -1.0}, "mean_basin_volumes_Å3": {"Y": 15.4, "Ni": 17.1, "Sb": 28.8}}, "structure": {"cell": {"a": 4.39, "c": 7.351}, "sites": [["Y", "2a", 0, 0, 0], ["Ni", "2b", "1/3", "2/3", 0.1624], ["Sb", "2b", "1/3", "2/3", 0.762]], "relaxed_in": "r²SCAN", "starting_structure": "a calculated one from the Open Quantum Materials Database"}, "ground_state": {"method": "r²SCAN", "program": "our DFT code", "energy_above_hull_meV_per_atom": 72, "magnetic_order": "none"}, "notes_on_the_results": {"notes": ["The remaining notes are on the crystal's structure and ground state.", "The crystal lies 72 meV per atom above another structure of this formula, a measured one (COD 1523479) in space group F-43m."]}, "run_times": {"this_property": ["Our DFT code, r²SCAN single point with Bader charges (6 atoms, 847 k-points): 34 s on 4 vCPUs (Intel Xeon)."]}}